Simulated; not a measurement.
{"formula": "Sc2IrGe2", "space_group": "P4/mbm", "property": "orbital make-up of the electronic states", "method": {"name": "r²SCAN, with Löwdin's projections of the states", "program": "our DFT code", "known_error": "In our tests on 61 crystals, our DFT code and VASP agreed within 0.05 eV on a centre and 1 point on a share nine times in ten, but another choice of orbitals often changes a share by 10 to 60% of itself, and typically moves a centre by 0.1 eV, or by 0.3 for an early metal's d and 0.7 for a metal's p."}, "notes": ["Our DFT code projects the states on free atoms' orbitals, made orthogonal by Löwdin's method, and our own script averages over energy, so counts and shares are approximate.", "A shell's centre is the mean energy of the middle 80% of its filled states, over all its element's atoms, and its marks are the means around their 10% and 90% points. Its count includes its share of the bonds, so a formally empty shell has one too.", "Energies are from the Fermi level, and states are counted down to −12 eV, or −17 for Sc 3d, Ge 4s and Ge 4p. A shell may have gaps between its marks, so its centre is a mean and needn't be a level. Weight in a distant band can pull a mark far out, and the centre too.", "Densities of states are of both spins, and are converged to about 5%, except beside narrow peaks and in dips. Those at the Fermi level are averaged over about 0.1 eV, so beside a steep edge they take in its tail.", "The rest of the states lies in shells that aren't named, such as most elements' outer s, or in no orbital, as between the atoms. Most metals' empty p shells aren't projected on, so their neighbours' counts and shares take in part of that weight.", "The d shell of Sc is wide enough to take in part of the neighbours' states, so its weight in the filled states and at the Fermi level can be too high.", "These states are calculated without spin–orbit coupling, which would split Ir 5d."], "values": {"filled_shells": {"Sc 3d": {"electrons_per_atom": 1.9, "centre_eV": -2.15, "lower_mark_eV": -6.5, "upper_mark_eV": -0.2}, "Ir 5d": {"electrons_per_atom": 8.1, "centre_eV": -2.93, "lower_mark_eV": -5.0, "upper_mark_eV": -1.3}, "Ge 4s": {"electrons_per_atom": 1.3, "centre_eV": -9.54, "lower_mark_eV": -11.4, "upper_mark_eV": -5.5}, "Ge 4p": {"electrons_per_atom": 3.1, "centre_eV": -3.6, "lower_mark_eV": -6.8, "upper_mark_eV": -1.4}}, "states_at_the_fermi_level_per_eV_per_atom": 0.53, "mean_states_per_eV_per_atom_in_ranges_from_the_fermi_level": {"−1.5 to 0 eV": 0.44, "−0.3 to 0 eV": 0.52, "0 to 0.3 eV": 0.49, "0 to 1.5 eV": 0.44}, "shares_at_the_fermi_level_percent": {"Sc 3d": 63, "Ir 5d": 16, "Ge 4p": 9, "Ge 4s": 1, "the rest": 11}, "states_at_the_fermi_level_per_eV_per_atom_of_its_element": {"Sc 3d": 0.83, "Ir 5d": 0.42, "Ge 4s": 0.019, "Ge 4p": 0.12}}, "structure": {"cell": {"a": 6.457, "c": 4.152}, "sites": [["Sc", "4g", 0.1722, 0.6722, 0], ["Ir", "2b", 0, 0, 0.5], ["Ge", "4h", 0.3633, 0.8633, 0.5]], "relaxed_in": "r²SCAN", "starting_structure": "a calculated one from the Alexandria database"}, "ground_state": {"method": "r²SCAN", "program": "our DFT code", "energy_above_hull_meV_per_atom": 9, "magnetic_order": "none"}, "notes_on_the_results": {"notes": ["Within 1.5 eV of the Fermi level the density of states, per eV and atom and averaged over about 0.1 eV, is highest (0.75) at the upper end of that range. Within 1.5 eV of the Fermi level it is lowest (0.24) at +0.60 eV."]}, "run_times": {"this_property": ["Our DFT code, r²SCAN single point with density of states (10 atoms, 324 k-points, 1,600-point k-mesh for the density of states): 15 s on 16 vCPUs (AMD EPYC)."]}}